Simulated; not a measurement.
{"formula": "RbKSnSe2S", "space_group": "P-1", "property": "Mössbauer parameters", "of": {"nucleus": "119Sn"}, "method": {"name": "r²SCAN+rVV10", "program": "dft", "known_error": "In our tests its isomer shifts missed 27 measured ones by 0.12 mm/s on average, and its splittings were typically a quarter off, and too large for tin(II)."}, "notes": ["The parameters are for atoms at rest. Velocities are for the γ ray of 23.87 keV. The splitting has the sign of eQVzz, for the excited level's tabulated quadrupole moment Q of −132 mb (Stone, IAEA, INDC(NDS)-0833, 2021).", "The isomer shift is against CaSnO₃ or SnO₂, from the density at the nucleus by a straight line that is fitted to the measured shifts of 27 sites. How well it ranks similar crystals hasn't been tested.", "Spin–orbit coupling is left out, which can move the gradients at and beside Sn. In our tests it moved some heavy elements' by next to nothing, and Bi's in Bi₂Se₃ by over half.", "Where the asymmetry is near 1, the signs and Vzz's axis say little.", "The remaining notes are on the crystal's structure and ground state.", "The gap in r²SCAN+rVV10 is typically 20 to 30% too narrow, by our tests."], "values": {"sites": {"Sn": {"isomer_shift_mm_per_s": 1.45, "quadrupole_splitting_mm_per_s": 1.25, "Vzz_1e21_V_per_m2": 13.1, "asymmetry": 1.0}}}, "structure": {"cell": {"a": 6.951, "b": 7.63, "c": 8.552, "alpha": 75.8, "beta": 73.38, "gamma": 66.11}, "sites": [["Rb", "2i", 0.1561, 0.4687, 0.178], ["K", "2i", 0.4106, 0.7808, 0.3843], ["Sn", "2i", 0.1493, 0.9316, 0.8026], ["Se", "2i", 0.1391, 0.1851, 0.5583], ["Se", "2i", 0.2371, 0.0375, 0.0355], ["S", "2i", 0.3446, 0.6045, 0.7727]], "relaxed_in": "r²SCAN+rVV10", "starting_structure": "a calculated one from the Open Quantum Materials Database"}, "ground_state": {"method": "r²SCAN+rVV10", "program": "dft", "energy_above_hull_meV_per_atom": 5, "magnetic_order": "none"}, "notes_on_the_results": {"notes": ["At Sn the asymmetry is so near 1 that the quadrupole splitting and Vzz have no sign.", "By Löwdin's projections, Sn's valence shell holds 1.21 s and 2.09 p electrons, of which the p orbital along the axis of Vzz holds 0.72 electrons, and the two across it 0.69 each on average. These counts move charge from anions to cations, so they compare only between sites with like neighbours, and to about 0.03 electron. In our tests an imbalance of under 0.2 electron followed the gradient poorly. In a few test crystals an s electron was worth about +3.6 mm/s of shift, and a p electron −0.4."]}, "run_times": {"this_property": ["r²SCAN+rVV10 single point with electric field gradients (12 atoms, 120 k-points): 17 s on 16 vCPUs (Intel Xeon).", "r²SCAN+rVV10 single point (12 atoms, 120 k-points): 33 s on 16 vCPUs (Intel Xeon).", "Together these used 13 vCPU-minutes."]}}